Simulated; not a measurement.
{"material": "Y₅Sn₃ on Si(001)", "family": "metallic compounds on silicon and germanium", "design": {"semiconductor": "Si", "face": "(001)", "contact": "Y5Sn3"}, "name": "Y₅Sn₃ on Si(001)", "semiconductor": "Si", "semiconductor_face": "(001)", "contact": "Y5Sn3", "contact_structure": "relaxed from COD 1527516", "contact_space_group": "P6_3/mcm", "spin": "none, so any magnetic order is left out", "terminating_element": null, "segregated_element": null, "method": "Periodic cells of alternating semiconductor and contact, each with two interfaces and its own orientation of the contact, which takes the strain. The learned potential PET-MAD chose each cell's endings and arrangement. Our DFT code then relaxed all but the semiconductor's middle in r²SCAN (PAW, 480 eV). A barrier joins r²SCAN's Fermi level to the bulk's HSE06 band edges through the electrostatic potential in that middle, with spin–orbit coupling in the valence edge. It and the interface energy are means of the cell's two interfaces. The interface energy is against the bulk semiconductor and the strained contact, whose strain energy is the learned potential's, at the chemical potentials given, and against the pure element for any added atoms. A relaxation has settled once its forces are under 0.12 eV/Å and the next step promises under 0.03 eV, or once they are under 0.35 eV/Å and two steps have gained under 0.03 eV.", "check_against_measurements": {"summary": "This method failed its comparison with measurements on such contacts. Against published barriers of 12 compound contacts on Si and Ge, half of them sputtered nitrides and most with one reading, it was 0.30 eV off (root mean square). The difference between two contacts was 0.36 eV off, which is worse than the 0.26 eV of predicting none, and had the right sign in only 7 of 18 pairs that differ by 0.2 eV or more. Three of the nitrides, including the worst miss, had an amorphous layer at the interface, which the calculation lacks, but it fails without them too. SiGe and interface energies are unchecked. So these values are this method's, and aren't known to be a real contact's.", "properties": {}}, "notes": ["every interface is clean and at 0 K; the search lets the outer 3 to 4 Å of each crystal mix, which for a reactive metal can take up most or all of the contact, as that may be only 11 Å thick", "the search is short and can miss the lowest arrangement, and the barriers have no image lowering or band bending", "the k-mesh is shifted to leave out the zone's centre, so states at a band's very edge aren't sampled; a negative barrier means that the Fermi level lies in the band, and its size is rough", "VASP supplied the band edges' small steps from the k-mesh to the true extrema, and the spin–orbit shift"], "caution": "Some of these results are doubtful; see the notes after them.", "electron_barrier_eV": 0.2, "hole_barrier_eV": 0.92, "hse06_band_gap_eV": 1.12, "interface_energy_J_per_m2": 0.22, "values_are": "means over the cells", "cells_without_a_result": 0, "barrier_standard_error_eV": 0.1, "barrier_standard_error_is": "from the 0.14 eV by which such a contact's cells usually scatter", "chemical_potentials_against_the_elements_eV": {"Si": 0.0, "Y": -0.75, "Sn": -1.25}, "cells": [{"contact_face": "(10-11)", "contact_strains_percent": [3.8, -6.2], "area_angstrom2": 88.8, "formula": "Si107Sn14Y28", "electron_barrier_eV": 0.26, "hole_barrier_eV": 0.86, "interface_energy_J_per_m2": 0.07, "depth_of_the_deepest_atom_whose_bonding_differs_from_the_bulks_angstrom": 3.9, "k_mesh": [4, 4, 1], "largest_force_eV_per_angstrom": 0.084, "relaxation_settled": true, "thickest_mixed_layer_angstrom": 3.0, "contact_atoms": 42, "contact_atoms_over_3.6_angstrom_from_the_semiconductors": 16, "structure_from_the_learned_potential": {"lattice_angstrom": [[3.846, 7.693, 0.0], [-7.693, 7.693, 0.0], [5.286, -0.282, 36.812]], "species": ["Sn", "Sn", "Y", "Sn", "Sn", "Y", "Si", "Y", "Y", "Y", "Y", "Y", "Si", "Si", "Si", "Si", "Si", "Y", "Si", "Si", "Si", "Si", "Si", "Si", "Si", "Si", "Si", "Si", "Si", "Si", "Si", "Si", "Si", "Si", "Si", "Si", "Si", "Si", "Si", "Si", "Si", "Si", "Si", "Si", "Si", "Si", "Si", "Si", "Si", "Si", "Si", "Si", "Si", "Si", "Si", "Si", "Si", "Si", "Si", "Si", "Si", "Si", "Si", "Si", "Si", "Si", "Si", "Si", "Si", "Si", "Si", "Si", "Si", "Si", "Si", "Si", "Si", "Si", "Si", "Si", "Si", "Si", "Si", "Si", "Si", "Si", "Si", "Si", "Si", "Si", "Si", "Si", "Si", "Si", "Si", "Si", "Si", "Si", "Si", "Si", "Si", "Si", "Si", "Si", "Si", "Si", "Si", "Y", "Si", "Si", "Si", "Si", "Si", "Si", "Si", "Si", "Si", "Si", "Y", "Y", "Y", "Y", "Y", "Si", "Si", "Y", "Sn", "Sn", "Y", "Sn", "Sn", "Y", "Y", "Sn", "Y", "Y", "Sn", "Y", "Sn", "Y", "Y", "Sn", "Y", "Sn", "Y", "Y", "Sn", "Y", "Y"], "cartesian_positions_angstrom": [[-3.77, 11.359, -16.955], [-1.292, 7.781, -16.213], [1.898, 8.338, -16.106], [-6.257, 7.882, -15.902], [-1.962, 3.524, -15.173], [-3.95, 5.894, -15.133], [-2.014, 11.431, -14.923], [-4.033, 13.376, -14.456], [0.035, 5.65, -14.223], [-3.974, 9.391, -14.291], [-0.308, 9.618, -13.585], [0.052, 1.883, -13.478], [1.86, 7.59, -13.133], [-5.589, 11.489, -13.033], [-2.131, 7.362, -12.997], [-5.678, 7.247, -12.811], [-1.62, 12.409, -12.752], [-2.529, 4.567, -11.905], [-0.053, 7.524, -11.613], [-3.654, 11.685, -11.628], [3.764, 7.529, -11.568], [0.295, 3.904, -11.544], [-3.83, 7.615, -11.372], [0.067, 9.734, -10.519], [0.066, 1.895, -10.28], [-3.734, 9.692, -10.281], [-0.017, 5.733, -10.122], [-3.921, 13.434, -10.084], [-4.037, 5.745, -9.994], [1.913, 9.607, -8.986], [-1.793, 9.655, -8.968], [-5.691, 9.625, -8.911], [-1.987, 5.74, -8.795], [1.872, 5.775, -8.745], [-2.047, 13.496, -8.676], [-1.885, 7.742, -7.538], [-1.926, 3.79, -7.5], [1.922, 7.748, -7.494], [-1.923, 11.499, -7.471], [-5.782, 11.504, -7.473], [-5.766, 7.763, -7.44], [3.837, 7.719, -6.114], [-0.013, 3.828, -6.122], [0.005, 7.705, -6.129], [0.005, 11.529, -6.122], [-3.809, 7.706, -6.137], [-3.85, 11.52, -6.118], [0.0, 1.923, -4.76], [0.0, 5.77, -4.76], [0.0, 9.616, -4.76], [-3.846, 5.77, -4.76], [-3.846, 9.616, -4.76], [-3.846, 13.462, -4.76], [-1.923, 13.462, -3.4], [-5.77, 9.616, -3.4], [1.923, 5.77, -3.4], [1.923, 9.616, -3.4], [-1.923, 5.77, -3.4], [-1.923, 9.616, -3.4], [-5.77, 7.693, -2.04], [-5.77, 11.539, -2.04], [1.923, 7.693, -2.04], [-1.923, 3.846, -2.04], [-1.923, 7.693, -2.04], [-1.923, 11.539, -2.04], [0.0, 11.539, -0.68], [-3.846, 7.693, -0.68], [-3.846, 11.539, -0.68], [3.846, 7.693, -0.68], [0.0, 3.846, -0.68], [0.0, 7.693, -0.68], [-3.846, 5.77, 0.68], [-3.846, 9.616, 0.68], [-3.846, 13.462, 0.68], [0.0, 1.923, 0.68], [0.0, 5.77, 0.68], [0.0, 9.616, 0.68], [1.923, 9.616, 2.04], [-1.923, 5.77, 2.04], [-1.923, 9.616, 2.04], [-1.923, 13.462, 2.04], [-5.77, 9.616, 2.04], [1.923, 5.77, 2.04], [-1.923, 3.846, 3.4], [-1.923, 7.693, 3.4], [-1.923, 11.539, 3.4], [-5.77, 7.693, 3.4], [-5.77, 11.539, 3.4], [1.923, 7.693, 3.4], [3.846, 7.693, 4.76], [0.0, 3.846, 4.76], [0.0, 7.693, 4.76], [0.0, 11.539, 4.76], [-3.846, 7.693, 4.76], [-3.846, 11.539, 4.76], [-0.085, 1.931, 6.064], [0.026, 5.777, 6.109], [-0.026, 9.614, 6.118], [-3.878, 5.767, 6.175], [-3.911, 9.592, 6.144], [-3.771, 13.472, 6.131], [1.981, 5.842, 7.412], [-1.895, 5.755, 7.482], [-1.962, 1.938, 7.483], [-5.932, 9.576, 7.419], [-1.926, 9.529, 7.519], [-1.929, 13.526, 7.641], [-4.416, 7.966, 9.107], [2.178, 7.721, 8.824], [-5.83, 11.566, 8.609], [-1.549, 7.602, 8.871], [-1.951, 11.478, 8.809], [-1.932, 3.856, 8.872], [-7.243, 8.066, 9.903], [-4.078, 11.253, 10.096], [0.125, 3.83, 10.163], [0.29, 7.523, 10.287], [-3.865, 3.864, 10.379], [-2.011, 9.488, 11.082], [-1.815, 1.945, 11.174], [-2.204, 13.334, 11.113], [-1.834, 5.806, 11.354], [-5.856, 9.625, 11.994], [-4.001, 7.472, 12.071], [-4.016, 15.228, 12.179], [1.785, 5.492, 12.012], [-0.046, 8.191, 13.067], [-3.362, 11.404, 13.463], [-0.095, 11.362, 13.494], [-0.588, 3.688, 13.636], [-5.886, 7.028, 14.077], [-2.928, 8.64, 14.59], [-1.14, 0.862, 14.613], [-3.379, 5.833, 15.678], [-0.19, 6.221, 15.305], [-5.832, 10.834, 15.619], [-4.76, 13.659, 16.214], [-2.002, 11.818, 16.425], [-0.248, 9.199, 16.321], [-6.09, 7.574, 17.222], [-1.772, 3.477, 16.87], [-3.928, 9.623, 17.828], [-2.134, 6.904, 18.172], [0.644, 5.193, 18.1], [1.578, 8.084, 18.635], [-4.048, 12.556, 19.044], [-4.776, 5.442, 19.366], [0.782, 2.573, 19.551], [-1.458, 10.221, 19.762]]}, "structure_relaxed_in_r2scan": {"lattice_angstrom": [[3.846, 7.693, 0.0], [-7.693, 7.693, 0.0], [5.345, -0.284, 36.805]], "species": ["Sn", "Sn", "Y", "Sn", "Sn", "Y", "Si", "Y", "Y", "Y", "Y", "Y", "Si", "Si", "Si", "Si", "Si", "Y", "Si", "Si", "Si", "Si", "Si", "Si", "Si", "Si", "Si", "Si", "Si", "Si", "Si", "Si", "Si", "Si", "Si", "Si", "Si", "Si", "Si", "Si", "Si", "Si", "Si", "Si", "Si", "Si", "Si", "Si", "Si", "Si", "Si", "Si", "Si", "Si", "Si", "Si", "Si", "Si", "Si", "Si", "Si", "Si", "Si", "Si", "Si", "Si", "Si", "Si", "Si", "Si", "Si", "Si", "Si", "Si", "Si", "Si", "Si", "Si", "Si", "Si", "Si", "Si", "Si", "Si", "Si", "Si", "Si", "Si", "Si", "Si", "Si", "Si", "Si", "Si", "Si", "Si", "Si", "Si", "Si", "Si", "Si", "Si", "Si", "Si", "Si", "Si", "Si", "Y", "Si", "Si", "Si", "Si", "Si", "Si", "Si", "Si", "Si", "Si", "Y", "Y", "Y", "Y", "Y", "Si", "Si", "Y", "Sn", "Sn", "Y", "Sn", "Sn", "Y", "Y", "Sn", "Y", "Y", "Sn", "Y", "Sn", "Y", "Y", "Sn", "Y", "Sn", "Y", "Y", "Sn", "Y", "Y"], "cartesian_positions_angstrom": [[-3.782, 11.328, -16.967], [-1.28, 7.759, -16.26], [1.911, 8.353, -16.095], [-6.254, 7.896, -15.928], [-1.966, 3.53, -15.154], [-3.949, 5.897, -15.093], [-2.024, 11.416, -14.926], [-4.087, 13.337, -14.55], [0.016, 5.67, -14.199], [-3.996, 9.383, -14.264], [-0.315, 9.61, -13.572], [0.067, 1.871, -13.487], [1.872, 7.588, -13.127], [-5.595, 11.481, -12.979], [-2.151, 7.363, -12.993], [-5.682, 7.233, -12.806], [-1.682, 12.42, -12.765], [-2.555, 4.581, -11.934], [-0.063, 7.535, -11.616], [-3.659, 11.675, -11.603], [3.777, 7.525, -11.568], [0.26, 3.886, -11.523], [-3.851, 7.596, -11.363], [0.068, 9.734, -10.506], [0.068, 1.882, -10.265], [-3.744, 9.674, -10.264], [-0.021, 5.736, -10.126], [-3.916, 13.431, -10.083], [-4.023, 5.726, -9.978], [1.915, 9.597, -8.984], [-1.788, 9.649, -8.965], [-5.702, 9.618, -8.902], [-1.992, 5.751, -8.784], [1.873, 5.776, -8.746], [-2.041, 13.496, -8.676], [-1.877, 7.743, -7.53], [-1.924, 3.79, -7.506], [1.929, 7.746, -7.489], [-1.921, 11.497, -7.471], [-5.783, 11.504, -7.473], [-5.758, 7.758, -7.434], [3.845, 7.719, -6.111], [-0.012, 3.827, -6.122], [0.01, 7.707, -6.124], [0.007, 11.53, -6.123], [-3.804, 7.705, -6.132], [-3.85, 11.519, -6.12], [0.0, 1.923, -4.76], [0.0, 5.77, -4.76], [0.0, 9.616, -4.76], [-3.846, 5.77, -4.76], [-3.846, 9.616, -4.76], [-3.846, 13.462, -4.76], [-1.923, 13.462, -3.4], [-5.77, 9.616, -3.4], [1.923, 5.77, -3.4], [1.923, 9.616, -3.4], [-1.923, 5.77, -3.4], [-1.923, 9.616, -3.4], [-5.77, 7.693, -2.04], [-5.77, 11.539, -2.04], [1.923, 7.693, -2.04], [-1.923, 3.846, -2.04], [-1.923, 7.693, -2.04], [-1.923, 11.539, -2.04], [0.0, 11.539, -0.68], [-3.846, 7.693, -0.68], [-3.846, 11.539, -0.68], [3.846, 7.693, -0.68], [0.0, 3.846, -0.68], [0.0, 7.693, -0.68], [-3.846, 5.77, 0.68], [-3.846, 9.616, 0.68], [-3.846, 13.462, 0.68], [0.0, 1.923, 0.68], [0.0, 5.77, 0.68], [0.0, 9.616, 0.68], [1.923, 9.616, 2.04], [-1.923, 5.77, 2.04], [-1.923, 9.616, 2.04], [-1.923, 13.462, 2.04], [-5.77, 9.616, 2.04], [1.923, 5.77, 2.04], [-1.923, 3.846, 3.4], [-1.923, 7.693, 3.4], [-1.923, 11.539, 3.4], [-5.77, 7.693, 3.4], [-5.77, 11.539, 3.4], [1.923, 7.693, 3.4], [3.846, 7.693, 4.76], [0.0, 3.846, 4.76], [0.0, 7.693, 4.76], [0.0, 11.539, 4.76], [-3.846, 7.693, 4.76], [-3.846, 11.539, 4.76], [-0.11, 1.933, 6.045], [0.035, 5.777, 6.117], [-0.029, 9.614, 6.118], [-3.881, 5.755, 6.189], [-3.908, 9.598, 6.13], [-3.753, 13.475, 6.142], [1.993, 5.84, 7.426], [-1.881, 5.748, 7.485], [-1.966, 1.931, 7.484], [-5.941, 9.577, 7.344], [-1.92, 9.518, 7.517], [-1.923, 13.52, 7.672], [-4.48, 8.098, 9.138], [2.202, 7.725, 8.839], [-5.82, 11.528, 8.58], [-1.61, 7.591, 8.9], [-1.99, 11.451, 8.817], [-1.938, 3.851, 8.882], [-7.265, 8.234, 9.942], [-4.121, 11.232, 10.13], [0.152, 3.782, 10.149], [0.294, 7.45, 10.275], [-3.857, 3.859, 10.38], [-1.973, 9.508, 11.066], [-1.856, 1.947, 11.19], [-2.234, 13.367, 10.994], [-1.828, 5.78, 11.373], [-5.86, 9.63, 12.065], [-4.028, 7.427, 12.079], [-4.029, 15.198, 12.188], [1.74, 5.469, 12.089], [-0.066, 8.193, 13.07], [-3.344, 11.402, 13.422], [-0.127, 11.414, 13.423], [-0.605, 3.693, 13.658], [-5.881, 7.041, 14.065], [-2.926, 8.635, 14.572], [-1.161, 0.855, 14.614], [-3.328, 5.808, 15.658], [-0.194, 6.234, 15.323], [-5.809, 10.862, 15.611], [-4.769, 13.668, 16.207], [-2.007, 11.873, 16.367], [-0.266, 9.206, 16.328], [-6.116, 7.594, 17.193], [-1.741, 3.455, 16.845], [-3.908, 9.609, 17.819], [-2.142, 6.866, 18.19], [0.654, 5.189, 18.09], [1.607, 8.06, 18.62], [-4.038, 12.538, 19.022], [-4.819, 5.476, 19.346], [0.828, 2.568, 19.532], [-1.405, 10.209, 19.67]]}}, {"contact_face": "(11-21)", "contact_strains_percent": [-0.9, -3.5], "area_angstrom2": 118.4, "formula": "Si132Sn18Y38", "electron_barrier_eV": 0.14, "hole_barrier_eV": 0.98, "interface_energy_J_per_m2": 0.38, "k_mesh": [4, 4, 1], "largest_force_eV_per_angstrom": 0.06, "relaxation_settled": true, "thickest_mixed_layer_angstrom": 1.1, "contact_atoms": 56, "contact_atoms_over_3.6_angstrom_from_the_semiconductors": 30, "structure_from_the_learned_potential": {"lattice_angstrom": [[7.693, 7.693, 0.0], [-7.693, 7.693, 0.0], [-3.77, -3.166, 35.251]], "species": ["Sn", "Y", "Sn", "Sn", "Y", "Y", "Y", "Y", "Y", "Y", "Y", "Y", "Si", "Si", "Si", "Si", "Y", "Si", "Si", "Si", "Si", "Si", "Si", "Si", "Si", "Si", "Si", "Si", "Si", "Si", "Si", "Si", "Si", "Si", "Si", "Si", "Si", "Si", "Si", "Si", "Si", "Si", "Si", "Si", "Si", "Si", "Si", "Si", "Si", "Si", "Si", "Si", "Si", "Si", "Si", "Si", "Si", "Si", "Si", "Si", "Si", "Si", "Si", "Si", "Si", "Si", "Si", "Si", "Si", "Si", "Si", "Si", "Si", "Si", "Si", "Si", "Si", "Si", "Si", "Si", "Si", "Si", "Si", "Si", "Si", "Si", "Si", "Si", "Si", "Si", "Si", "Si", "Si", "Si", "Si", "Si", "Si", "Si", "Si", "Si", "Si", "Si", "Si", "Si", "Si", "Si", "Si", "Si", "Si", "Si", "Si", "Si", "Si", "Si", "Si", "Si", "Si", "Si", "Si", "Si", "Si", "Si", "Si", "Si", "Si", "Si", "Si", "Si", "Si", "Si", "Si", "Si", "Si", "Si", "Si", "Si", "Si", "Si", "Si", "Si", "Y", "Si", "Si", "Si", "Si", "Si", "Y", "Y", "Y", "Y", "Y", "Y", "Y", "Sn", "Sn", "Sn", "Y", "Y", "Sn", "Sn", "Sn", "Y", "Y", "Y", "Y", "Y", "Y", "Y", "Y", "Sn", "Sn", "Sn", "Y", "Y", "Sn", "Sn", "Sn", "Y", "Y", "Y", "Y", "Y", "Y", "Y", "Y", "Sn", "Sn", "Sn"], "cartesian_positions_angstrom": [[0.779, 13.587, -13.19], [-3.895, 6.0, -13.194], [-0.868, 5.883, -13.144], [-3.886, 9.348, -13.033], [1.141, 3.484, -12.998], [-1.157, 11.119, -12.781], [5.765, 7.055, -11.706], [-2.199, 3.24, -11.692], [1.68, 7.101, -11.635], [2.064, 11.093, -11.501], [-5.911, 7.931, -11.01], [-2.023, 7.749, -10.907], [-0.029, 13.2, -10.392], [0.088, 9.445, -10.329], [0.074, 5.107, -10.278], [-3.893, 5.571, -10.352], [-3.964, 11.405, -10.352], [3.85, 9.04, -10.192], [0.152, 2.581, -10.168], [3.808, 6.581, -9.745], [-1.862, 1.934, -8.907], [1.876, 13.338, -8.938], [-1.867, 9.722, -8.956], [-1.949, 5.618, -8.916], [1.91, 9.522, -8.843], [-1.832, 13.5, -8.816], [1.996, 1.983, -8.803], [1.838, 5.769, -8.744], [-1.924, 7.703, -7.607], [-5.799, 7.648, -7.558], [1.925, 11.482, -7.499], [5.838, 7.732, -7.469], [-1.916, 11.541, -7.487], [-1.96, 3.8, -7.457], [1.871, 7.684, -7.39], [1.977, 3.835, -7.397], [0.033, 0.002, -6.11], [-0.012, 3.846, -6.119], [3.826, 11.538, -6.11], [-3.842, 7.68, -6.194], [-3.802, 11.539, -6.079], [3.869, 7.7, -6.127], [-0.068, 7.696, -6.117], [0.014, 11.538, -6.126], [0.0, 1.923, -4.76], [0.0, 5.77, -4.76], [-3.846, 5.77, -4.76], [-3.846, 9.616, -4.76], [3.846, 5.77, -4.76], [3.846, 9.616, -4.76], [0.0, 9.616, -4.76], [0.0, 13.462, -4.76], [-5.77, 5.77, -3.4], [1.923, 1.923, -3.4], [-1.923, 1.923, -3.4], [-1.923, 5.77, -3.4], [-1.923, 9.616, -3.4], [5.77, 5.77, -3.4], [1.923, 5.77, -3.4], [1.923, 9.616, -3.4], [-5.77, 7.693, -2.04], [1.923, 3.846, -2.04], [-1.923, 3.846, -2.04], [-1.923, 7.693, -2.04], [-1.923, 11.539, -2.04], [5.77, 7.693, -2.04], [1.923, 7.693, -2.04], [1.923, 11.539, -2.04], [3.846, 11.539, -0.68], [-3.846, 7.693, -0.68], [0.0, 0.0, -0.68], [0.0, 3.846, -0.68], [0.0, 7.693, -0.68], [0.0, 11.539, -0.68], [3.846, 3.846, -0.68], [3.846, 7.693, -0.68], [-3.846, 5.77, 0.68], [-3.846, 9.616, 0.68], [0.0, 1.923, 0.68], [0.0, 5.77, 0.68], [0.0, 9.616, 0.68], [0.0, 13.462, 0.68], [3.846, 5.77, 0.68], [3.846, 9.616, 0.68], [-1.923, 1.923, 2.04], [-1.923, 5.77, 2.04], [1.923, 13.462, 2.04], [-5.77, 9.616, 2.04], [1.923, 5.77, 2.04], [1.923, 9.616, 2.04], [-1.923, 9.616, 2.04], [5.77, 5.77, 2.04], [-1.923, 3.846, 3.4], [-1.923, 7.693, 3.4], [-5.77, 7.693, 3.4], [1.923, 3.846, 3.4], [1.923, 7.693, 3.4], [1.923, 11.539, 3.4], [-1.923, 11.539, 3.4], [5.77, 7.693, 3.4], [0.0, 0.0, 4.76], [0.0, 3.846, 4.76], [-3.846, 3.846, 4.76], [-3.846, 7.693, 4.76], [3.846, 3.846, 4.76], [3.846, 7.693, 4.76], [0.0, 7.693, 4.76], [0.0, 11.539, 4.76], [0.007, 1.912, 6.159], [-0.054, 5.774, 6.092], [-3.875, 5.789, 6.115], [-3.84, 9.607, 6.161], [3.837, 5.773, 6.09], [3.844, 9.61, 6.152], [0.03, 9.607, 6.159], [0.051, 13.465, 6.062], [-1.867, 13.303, 7.341], [1.881, 5.82, 7.391], [-1.971, 5.798, 7.474], [-5.784, 5.849, 7.485], [-1.894, 9.571, 7.52], [1.918, 1.916, 7.539], [5.763, 9.51, 7.535], [1.954, 9.647, 7.568], [1.946, 3.933, 8.744], [5.858, 7.389, 8.783], [-1.967, 3.854, 8.795], [1.865, 11.649, 8.852], [-1.836, 11.504, 8.849], [1.946, 7.646, 8.878], [-1.953, 7.686, 8.93], [-5.807, 7.72, 8.972], [3.788, 6.671, 10.023], [3.874, 4.245, 10.043], [0.008, 4.076, 10.041], [-3.893, 4.19, 10.179], [0.032, 7.72, 10.267], [-3.854, 7.888, 10.346], [0.007, 11.74, 10.344], [7.674, 7.654, 10.466], [4.949, 9.116, 10.656], [-0.079, 2.153, 11.307], [-3.468, 9.913, 11.604], [2.715, 10.473, 11.75], [0.229, 9.796, 11.682], [0.052, 5.76, 11.716], [-5.546, 5.856, 11.878], [5.697, 5.782, 11.976], [2.176, 7.63, 12.4], [2.02, 3.752, 12.394], [-1.964, 7.606, 12.479], [-2.047, 3.89, 12.568], [0.017, 0.694, 13.614], [-4.646, 8.549, 13.881], [4.726, 8.587, 13.901], [0.05, 12.851, 14.223], [-2.384, 10.816, 14.184], [2.494, 10.964, 14.475], [0.083, 8.827, 14.571], [3.155, 5.413, 14.743], [-3.052, 5.544, 14.846], [0.071, 5.602, 15.028], [1.942, 2.458, 16.216], [-1.842, 2.434, 16.248], [2.692, 8.217, 16.211], [-2.577, 8.295, 16.25], [-5.811, 6.394, 16.304], [5.865, 6.338, 16.27], [0.048, 10.873, 17.222], [-2.958, 11.088, 17.52], [3.066, 11.058, 17.603], [0.064, 7.484, 17.762], [2.585, 5.599, 18.013], [-2.48, 5.611, 18.003], [0.053, 3.778, 18.223], [-4.649, 7.844, 18.719], [4.759, 7.852, 18.695], [0.048, 0.371, 19.143], [1.978, 12.695, 19.994], [-1.866, 12.665, 19.955], [2.482, 2.937, 19.985], [-2.397, 2.982, 19.992], [1.979, 8.768, 19.827], [-1.866, 8.744, 19.836], [0.04, 5.714, 20.878], [-2.883, 5.947, 21.179], [2.996, 5.885, 21.224], [0.021, 2.166, 21.885]]}, "structure_relaxed_in_r2scan": {"lattice_angstrom": [[7.693, 7.693, 0.0], [-7.693, 7.693, 0.0], [-3.76, -3.179, 35.23]], "species": ["Sn", "Y", "Sn", "Sn", "Y", "Y", "Y", "Y", "Y", "Y", "Y", "Y", "Si", "Si", "Si", "Si", "Y", "Si", "Si", "Si", "Si", "Si", "Si", "Si", "Si", "Si", "Si", "Si", "Si", "Si", "Si", "Si", "Si", "Si", "Si", "Si", "Si", "Si", "Si", "Si", "Si", "Si", "Si", "Si", "Si", "Si", "Si", "Si", "Si", "Si", "Si", "Si", "Si", "Si", "Si", "Si", "Si", "Si", "Si", "Si", "Si", "Si", "Si", "Si", "Si", "Si", "Si", "Si", "Si", "Si", "Si", "Si", "Si", "Si", "Si", "Si", "Si", "Si", "Si", "Si", "Si", "Si", "Si", "Si", "Si", "Si", "Si", "Si", "Si", "Si", "Si", "Si", "Si", "Si", "Si", "Si", "Si", "Si", "Si", "Si", "Si", "Si", "Si", "Si", "Si", "Si", "Si", "Si", "Si", "Si", "Si", "Si", "Si", "Si", "Si", "Si", "Si", "Si", "Si", "Si", "Si", "Si", "Si", "Si", "Si", "Si", "Si", "Si", "Si", "Si", "Si", "Si", "Si", "Si", "Si", "Si", "Si", "Si", "Si", "Si", "Y", "Si", "Si", "Si", "Si", "Si", "Y", "Y", "Y", "Y", "Y", "Y", "Y", "Sn", "Sn", "Sn", "Y", "Y", "Sn", "Sn", "Sn", "Y", "Y", "Y", "Y", "Y", "Y", "Y", "Y", "Sn", "Sn", "Sn", "Y", "Y", "Sn", "Sn", "Sn", "Y", "Y", "Y", "Y", "Y", "Y", "Y", "Y", "Sn", "Sn", "Sn"], "cartesian_positions_angstrom": [[0.766, 13.59, -13.153], [-3.917, 6.055, -13.177], [-0.887, 5.883, -13.138], [-3.882, 9.343, -13.027], [1.114, 3.481, -12.932], [-1.18, 11.147, -12.783], [5.781, 7.086, -11.731], [-2.217, 3.266, -11.66], [1.653, 7.067, -11.662], [2.035, 11.062, -11.508], [-5.87, 7.922, -10.943], [-2.035, 7.727, -10.907], [-0.044, 13.201, -10.388], [0.053, 9.45, -10.278], [0.13, 5.036, -10.226], [-3.903, 5.548, -10.348], [-3.991, 11.366, -10.354], [3.83, 9.052, -10.158], [0.18, 2.574, -10.168], [3.805, 6.581, -9.797], [-1.862, 1.921, -8.903], [1.86, 13.339, -8.934], [-1.932, 9.699, -8.938], [-1.938, 5.602, -8.926], [1.894, 9.51, -8.824], [-1.844, 13.508, -8.825], [1.999, 1.972, -8.75], [1.845, 5.794, -8.729], [-1.931, 7.694, -7.607], [-5.8, 7.651, -7.535], [1.935, 11.486, -7.499], [5.833, 7.72, -7.466], [-1.914, 11.54, -7.495], [-1.962, 3.79, -7.46], [1.876, 7.683, -7.365], [1.974, 3.847, -7.385], [0.029, 0.001, -6.106], [-0.015, 3.849, -6.118], [3.829, 11.539, -6.106], [-3.842, 7.671, -6.19], [-3.796, 11.539, -6.082], [3.874, 7.702, -6.121], [-0.078, 7.695, -6.115], [0.015, 11.541, -6.132], [0.0, 1.923, -4.76], [0.0, 5.77, -4.76], [-3.846, 5.77, -4.76], [-3.846, 9.616, -4.76], [3.846, 5.77, -4.76], [3.846, 9.616, -4.76], [0.0, 9.616, -4.76], [0.0, 13.462, -4.76], [-5.77, 5.77, -3.4], [1.923, 1.923, -3.4], [-1.923, 1.923, -3.4], [-1.923, 5.77, -3.4], [-1.923, 9.616, -3.4], [5.77, 5.77, -3.4], [1.923, 5.77, -3.4], [1.923, 9.616, -3.4], [-5.77, 7.693, -2.04], [1.923, 3.846, -2.04], [-1.923, 3.846, -2.04], [-1.923, 7.693, -2.04], [-1.923, 11.539, -2.04], [5.77, 7.693, -2.04], [1.923, 7.693, -2.04], [1.923, 11.539, -2.04], [3.846, 11.539, -0.68], [-3.846, 7.693, -0.68], [0.0, 0.0, -0.68], [0.0, 3.846, -0.68], [0.0, 7.693, -0.68], [0.0, 11.539, -0.68], [3.846, 3.846, -0.68], [3.846, 7.693, -0.68], [-3.846, 5.77, 0.68], [-3.846, 9.616, 0.68], [0.0, 1.923, 0.68], [0.0, 5.77, 0.68], [0.0, 9.616, 0.68], [0.0, 13.462, 0.68], [3.846, 5.77, 0.68], [3.846, 9.616, 0.68], [-1.923, 1.923, 2.04], [-1.923, 5.77, 2.04], [1.923, 13.462, 2.04], [-5.77, 9.616, 2.04], [1.923, 5.77, 2.04], [1.923, 9.616, 2.04], [-1.923, 9.616, 2.04], [5.77, 5.77, 2.04], [-1.923, 3.846, 3.4], [-1.923, 7.693, 3.4], [-5.77, 7.693, 3.4], [1.923, 3.846, 3.4], [1.923, 7.693, 3.4], [1.923, 11.539, 3.4], [-1.923, 11.539, 3.4], [5.77, 7.693, 3.4], [0.0, 0.0, 4.76], [0.0, 3.846, 4.76], [-3.846, 3.846, 4.76], [-3.846, 7.693, 4.76], [3.846, 3.846, 4.76], [3.846, 7.693, 4.76], [0.0, 7.693, 4.76], [0.0, 11.539, 4.76], [0.002, 1.915, 6.143], [-0.059, 5.777, 6.09], [-3.884, 5.786, 6.122], [-3.833, 9.604, 6.155], [3.844, 5.77, 6.099], [3.842, 9.609, 6.146], [0.042, 9.606, 6.158], [0.062, 13.472, 6.07], [-1.856, 13.311, 7.351], [1.87, 5.807, 7.39], [-1.974, 5.819, 7.476], [-5.783, 5.831, 7.516], [-1.884, 9.565, 7.512], [1.912, 1.908, 7.519], [5.764, 9.535, 7.506], [1.963, 9.63, 7.58], [1.895, 3.915, 8.728], [5.853, 7.401, 8.783], [-1.975, 3.873, 8.764], [1.897, 11.624, 8.892], [-1.807, 11.499, 8.836], [1.945, 7.621, 8.889], [-1.985, 7.7, 8.941], [-5.816, 7.73, 8.98], [3.823, 6.66, 10.028], [3.862, 4.265, 9.926], [-0.027, 4.028, 10.064], [-3.843, 4.255, 10.196], [0.018, 7.688, 10.278], [-3.873, 8.043, 10.349], [0.024, 11.701, 10.377], [7.659, 7.614, 10.452], [5.001, 9.16, 10.63], [-0.026, 2.101, 11.319], [-3.285, 10.132, 11.568], [2.712, 10.463, 11.677], [0.209, 9.746, 11.706], [0.062, 5.73, 11.729], [-5.535, 5.897, 11.888], [5.689, 5.711, 11.988], [2.198, 7.62, 12.335], [2.056, 3.707, 12.398], [-2.014, 7.577, 12.437], [-2.029, 3.859, 12.617], [0.015, 0.69, 13.651], [-4.648, 8.545, 13.882], [4.724, 8.578, 13.898], [0.056, 12.826, 14.231], [-2.409, 10.82, 14.201], [2.503, 10.944, 14.412], [0.064, 8.818, 14.522], [3.16, 5.436, 14.744], [-3.077, 5.53, 14.85], [0.057, 5.586, 14.996], [1.934, 2.452, 16.208], [-1.845, 2.426, 16.249], [2.687, 8.224, 16.196], [-2.603, 8.29, 16.242], [-5.822, 6.396, 16.316], [5.876, 6.362, 16.278], [0.043, 10.855, 17.205], [-2.977, 11.084, 17.518], [3.068, 11.043, 17.574], [0.048, 7.475, 17.726], [2.574, 5.584, 17.968], [-2.481, 5.585, 17.966], [0.048, 3.761, 18.23], [-4.626, 7.823, 18.75], [4.731, 7.847, 18.71], [0.043, 0.374, 19.103], [1.967, 12.664, 19.962], [-1.87, 12.664, 19.938], [2.497, 2.924, 19.976], [-2.409, 2.966, 20.006], [1.946, 8.766, 19.794], [-1.839, 8.756, 19.805], [0.037, 5.711, 20.846], [-2.911, 5.942, 21.149], [2.999, 5.904, 21.171], [0.04, 2.153, 21.849]]}}], "notes_on_the_results": {"notes": ["the chemical potentials given are in the middle of the range that the two crystals allow; the search could add or remove atoms at those, as if from a reservoir, and the interface energy includes what that gained; had the two crystals been their only source, with pure elements left over, the same cells would give about 0.6 J/m², or less if those elements reacted in turn", "in 1 of its 2 cells the two crystals have mixed, so the interface isn't abrupt: the barrier there is that of the mixed layer found, and not of the contact's own crystal and face, and the interface energy includes the heat of that reaction, as far as this thin cell and short search let it go"]}, "run_times": ["structure search with the learned potential PET-MAD, 2 runs (149 to 188 atoms): 843 to 907 s each on 16 vCPUs (AMD EPYC).", "r²SCAN relaxation in our DFT code, 2 runs (149 to 188 atoms): 115 to 209 s each on 16 vCPUs (AMD EPYC, Intel Xeon).", "r²SCAN single point in our DFT code (149 atoms): 689 s on 16 vCPUs (Intel Xeon).", "r²SCAN single point in our DFT code (188 atoms): 125 s on 60 vCPUs (AMD EPYC)."]}